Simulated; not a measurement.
{"formula": "In3Se2", "space_group": "R-3m", "property": "electron–phonon coupling and superconductivity", "method": {"name": "Harmonic phonons and their coupling to the electrons by linear response in r²SCAN, without spin–orbit coupling, and then the isotropic Eliashberg equations, with an assumed μ* of 0.13, the conventional value (arXiv:cond-mat/9604124), which we take at the phonons' root mean square energy", "program": "dft", "known_error": "In our tests on 39 superconductors it gave 0.3 to 5.5 times the measured transition temperature, and typically 1.3 times, on 20 its λ was typically 1.5 times the value inferred from experiment, and a few metals that hardly superconduct, or don't, got transitions of up to 12 K."}, "notes": ["The mesh of phonons stands for a supercell 13 Å wide. The electrons' smearing of 0.4 eV, with which the phonons were calculated, can hide a weak charge-density wave. For the sums over the Fermi surface, the phonons and their coupling were interpolated onto a much denser mesh.", "Our own script gets the gap at 0 K, which is Δ and not 2Δ, from the isotropic transition by Mitrović's fit, the coherence length from that gap, and the penetration depth from λ and the plasma energy, as means over directions for a crystal without defects."], "caution": "Some of these results are doubtful; see the notes after them.", "structure": {"cell": {"a": 4.075, "c": 27.478}, "sites": [["In", "3a", 0, 0, 0], ["In", "6c", 0, 0, 0.2048], ["Se", "6c", 0, 0, 0.4055]], "relaxed_in": "r²SCAN+rVV10", "starting_structure": "a calculated one from the Alexandria database"}, "values": {"electron_phonon_coupling_lambda": 0.48, "lambda_by_the_element_that_moves": {"In": 0.3, "Se": 0.18}, "three_lowest_branches_share_of_lambda_percent": 22, "most_strongly_coupled_share_of_the_zone_that_gives_half_of_lambda_percent": 41, "superconducting_temperature_K": 0.56, "superconducting_temperature_at_other_mu_star_K": {"0.10": 1.0, "0.16": 0.27}, "superconducting_temperature_anisotropic_K": 0.62, "superconducting_temperature_by_mcmillans_formula_K": 0.66, "superconducting_temperature_by_allen_and_dynes_formula_K": 0.67, "superconducting_gap_meV": 0.086, "london_penetration_depth_nm": 66, "coherence_length_nm": 1300, "sommerfeld_coefficient_with_phonon_enhancement_mJ_per_K2_per_mol_of_formula_units": 4.0, "states_of_both_spins_at_fermi_level_per_eV_per_atom": 0.23, "plasma_energy_eV": 3.6, "root_mean_square_fermi_speed_1e6_m_per_s": 0.77, "coupling_weighted_logarithmic_mean_phonon_energy_meV": 9.2, "coupling_weighted_root_mean_square_phonon_energy_meV": 11, "lambda_times_mean_square_phonon_energy_meV2": 59, "phonon_energy_below_which_half_of_lambda_lies_meV": 9.7, "highest_phonon_energy_meV": 18}, "ground_state": {"method": "r²SCAN+rVV10", "program": "dft", "energy_above_hull_meV_per_atom": 40, "magnetic_order": "none"}, "notes_on_the_results": {"notes": ["The values aren't for the structure given, but for the one to which it relaxes again in r²SCAN without dispersion forces, where its volume is 2.4% larger.", "The anisotropic transition temperature is from equations that let the gap vary over the Fermi surface, and follow the density of states away from the Fermi level. At a quarter of that temperature, the middle 90% of the states at the Fermi level have gaps of 0.064 to 0.110 meV, a spread of 51% of their mean. With a transition under 1 K, that spread is unsure, and isn't among the values.", "With an eighth of the points on the mesh for the Fermi surface, λ comes out within 1%, and the transition within 0.1 K. The full mesh's density of states is within 3% of the converged one. The phonons' own mesh wasn't refined. At q = (0, 0, 1.5) and q = (0.5, 0, 0.5) in the reciprocal axes of the cell that is given, where a distortion would double the primitive cell, the phonons are merely interpolated, so an instability there could be missed."]}, "run_times": {"this_property": ["r²SCAN single point (5 atoms, 100 k-points): 10 s on 4 vCPUs (AMD EPYC 7571).", "r²SCAN relaxation, 2 runs (5 atoms): 14 s (722 k-points, 5 steps) and 20 s (392 k-points, 6 steps) on 4 vCPUs.", "r²SCAN DFPT electron–phonon coupling with its ground state, Boltzmann resistivity and Eliashberg equations (5 atoms, 432 k-points, 16-point q-mesh, 3,456-point fine k- and q-mesh): 8.8 min on 60 vCPUs (Intel Xeon).", "Together these used 8.8 vCPU-hours."]}}